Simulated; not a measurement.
{"material": "Bi(0001) on Ta-ended Ta₂AlC(0001) (211 MAX structure)", "family": "metal films on conducting carbides and nitrides", "design": {"metal": "Bi(0001)", "substrate": "Ta2AlC(0001):Ta"}, "interface": "Bi(0001) on Ta-ended Ta₂AlC(0001) (211 MAX structure)", "metal_structure": "α-arsenic", "model": "A clean film on a clean face, at 0 K. It is strained to a common cell with at least six of its atoms to a layer, and never to a smaller one or a multiple of that, even where the two lattices match, so it usually meets the face at many different sites. The work of adhesion is the work to part them, or twice the metal's surface energy if that is less. The contact angle follows from it by the Young–Dupré equation.", "method": "r²SCAN+rVV10 with PAW at 450 eV, in the DFT code. The learned potential PET-MAD searched for the face's reconstruction and the film's placing, and DFT relaxed the lowest that it found, with the ceramic's lower half held and the film's outer layers rigid. There is no dipole correction. Each material's crystal and surface energy, and an insulator's band edges, were calculated once beforehand, and aren't among this design's timed runs.", "check_against_measurements": {"summary": "The work of adhesion was compared with published wetting, mostly read at second hand (Samsonov 1980, Xiao 1996, Nicholas 1998, Frage 2002, and others). Nearly all is of liquid drops, whose works were divided by 0.78, the median ratio of the liquids' measured tensions to the calculated surface energies. Only six pairs on these crystals were scored, too few for a verdict. Changes between Ag, Cu, Co and Ni on TiN were 0.89 J/m² off, against 1.68 for predicting none. The one change of substrate was 2.7 J/m² off, against a single doubtful angle for Co on ZrN, so the least change is supported only for a change of metal. On TiN and TiC, Ag, Cu, Co and Sn came out 0.5 to 1.2 J/m² too high. Pairs that reacted in the laboratory or were disputed were left out, though some are allowed here, such as Co on TiC. The angle was not scored, and the height is unchecked. Those six are all on the rock salt structure. Two that were found later, Cu on Mo₂C and Ag on Ti₂SnC, were missed by 0.1 and 0.2 J/m². The second was calculated to wet fully, so its value is just twice silver's surface energy. The other structures are unchecked, as are films of Sb, Bi and compounds.", "properties": {"work of adhesion": {"bar": "missed, with an error in a change of 1.30 J/m² where at most 0.45 was allowed, on 4 independent changes where 8 were needed", "least_change_taken_as_resolved": "1.5 J/m²"}}}, "warnings": ["This face's ending names its highest atoms, or an ionic crystal's highest cation, which needn't make up its whole outer plane.", "There is no spin–orbit coupling, which weakens the bonds of metallic bismuth, and lowers the conduction edge of a compound of lead or bismuth."], "work_of_adhesion_J_per_m2": 0.62, "work_to_part_J_per_m2": 1.76, "work_to_part_before_sides_relax_J_per_m2": 1.92, "work_to_part_by_PET_MAD_J_per_m2": 1.35, "given_back_as_sides_relax_J_per_m2": {"film": 0.13, "ceramic": 0.03}, "contact_angle_degrees": 0, "metal_surface_energy_J_per_m2": 0.31, "ceramic_surface_energy_mean_of_both_faces_J_per_m2": 2.78, "first_layer_above_highest_ceramic_atom_angstrom": 2.47, "first_layer_to_nearest_ceramic_atom": {"Bi–Al": {"least_angstrom": 7.29, "mean_angstrom": 7.36, "film_atoms": 7, "film_atoms_near_the_least": 7, "near_means_within_angstrom": 0.35}, "Bi–Ta": {"least_angstrom": 2.8, "mean_angstrom": 2.82, "film_atoms": 7, "film_atoms_near_the_least": 7, "near_means_within_angstrom": 0.35}, "Bi–C": {"least_angstrom": 3.8, "mean_angstrom": 3.9, "film_atoms": 7, "film_atoms_near_the_least": 6, "near_means_within_angstrom": 0.35}}, "in_the_top_angstrom_of_a_cell_of_the_bare_face": "1 Ta", "area_angstrom2": 122.3, "film_principal_strains": [0.0513, -0.0607], "angle_as_laid_between_film_shortest_in_plane_bond_and_face_shortest_repeat_degrees": 9.8, "k_mesh": [3, 2, 1], "crystals": ["Ta₂AlC is indexed in P63/mmc, with a = 3.069 Å, c = 13.909 Å, as DFT relaxed it. It started from the Materials Project's entry mp-1025441, which PET-MAD relaxed first.", "Bi is indexed in R-3m, with a = 4.521 Å, c = 12.034 Å, as DFT relaxed it. It started from the Crystallography Open Database's entry 9009658, which PET-MAD relaxed first."], "structure_relaxed_by_PET_MAD": {"cell_angstrom": [[-1.534, 7.973, 0.0], [-15.343, 0.0, 0.0], [0.0, 0.0, 35.047]], "elements": ["Al", "Al", "Al", "Al", "Al", "Al", "Al", "Al", "Al", "Al", "Al", "Al", "Al", "Al", "Al", "Ta", "Ta", "Ta", "Ta", "Ta", "Ta", "Ta", "Ta", "Ta", "Ta", "Ta", "Ta", "Ta", "Ta", "Ta", "C", "C", "C", "C", "C", "C", "C", "C", "C", "C", "C", "C", "C", "C", "C", "Ta", "Ta", "Ta", "Ta", "Ta", "Ta", "Ta", "Ta", "Ta", "Ta", "Ta", "Ta", "Ta", "Ta", "Ta", "Al", "Al", "Al", "Al", "Al", "Al", "Al", "Al", "Al", "Al", "Al", "Al", "Al", "Al", "Al", "Ta", "Ta", "Ta", "Ta", "Ta", "Ta", "Ta", "Ta", "Ta", "Ta", "Ta", "Ta", "Ta", "Ta", "Ta", "C", "C", "C", "C", "C", "C", "C", "C", "C", "C", "C", "C", "C", "C", "C", "Ta", "Ta", "Ta", "Ta", "Ta", "Ta", "Ta", "Ta", "Ta", "Ta", "Ta", "Ta", "Ta", "Ta", "Ta", "Bi", "Bi", "Bi", "Bi", "Bi", "Bi", "Bi", "Bi", "Bi", "Bi", "Bi", "Bi", "Bi", "Bi", "Bi", "Bi", "Bi", "Bi", "Bi", "Bi", "Bi", "Bi", "Bi", "Bi", "Bi", "Bi", "Bi", "Bi", "Bi", "Bi", "Bi", "Bi", "Bi", "Bi", "Bi", "Bi", "Bi", "Bi", "Bi", "Bi", "Bi", "Bi"], "positions_angstrom": [[-12.277, 1.773, 5.5], [-13.812, 4.431, 5.5], [-15.346, 7.088, 5.5], [-9.209, 1.773, 5.5], [-10.743, 4.431, 5.5], [-12.277, 7.088, 5.5], [-6.14, 1.773, 5.5], [-7.674, 4.431, 5.5], [-9.209, 7.088, 5.5], [-3.071, 1.773, 5.5], [-4.606, 4.431, 5.5], [-6.14, 7.088, 5.5], [-15.346, 1.773, 5.5], [-1.537, 4.431, 5.5], [-3.071, 7.088, 5.5], [-10.746, 0.889, 7.719], [-12.28, 3.547, 7.719], [-13.815, 6.204, 7.719], [-7.677, 0.889, 7.719], [-9.212, 3.547, 7.719], [-10.746, 6.204, 7.719], [-4.609, 0.889, 7.719], [-6.143, 3.547, 7.719], [-7.677, 6.204, 7.719], [-1.54, 0.889, 7.719], [-3.074, 3.547, 7.719], [-4.609, 6.204, 7.719], [-13.815, 0.889, 7.719], [-15.349, 3.547, 7.719], [-1.54, 6.204, 7.719], [-12.278, 0.002, 8.976], [-13.812, 2.659, 8.976], [-15.346, 5.317, 8.976], [-9.209, 0.002, 8.976], [-10.743, 2.659, 8.976], [-12.278, 5.317, 8.976], [-6.14, 0.002, 8.976], [-7.675, 2.659, 8.976], [-9.209, 5.317, 8.976], [-3.072, 0.002, 8.976], [-4.606, 2.659, 8.976], [-6.14, 5.317, 8.976], [-0.003, 0.002, 8.976], [-1.537, 2.659, 8.976], [-3.072, 5.317, 8.976], [-12.275, 1.772, 10.237], [-13.809, 4.429, 10.237], [-15.343, 7.087, 10.237], [-9.206, 1.772, 10.237], [-10.74, 4.429, 10.237], [-12.275, 7.087, 10.237], [-6.137, 1.772, 10.237], [-7.672, 4.429, 10.237], [-9.206, 7.087, 10.237], [-3.069, 1.772, 10.237], [-4.603, 4.429, 10.237], [-6.137, 7.087, 10.237], [-15.343, 1.772, 10.237], [-1.534, 4.429, 10.237], [-3.069, 7.087, 10.237], [-10.746, 0.882, 12.491], [-12.281, 3.542, 12.495], [-13.809, 6.19, 12.489], [-7.676, 0.87, 12.492], [-9.207, 3.536, 12.493], [-10.741, 6.203, 12.492], [-4.618, 0.88, 12.489], [-6.155, 3.531, 12.488], [-7.689, 6.193, 12.493], [-1.533, 0.891, 12.486], [-3.072, 3.548, 12.484], [-4.622, 6.198, 12.487], [-13.812, 0.881, 12.488], [-15.341, 3.541, 12.49], [-1.528, 6.189, 12.485], [-12.284, 1.762, 14.728], [-13.817, 4.432, 14.744], [-15.335, 7.079, 14.725], [-9.203, 1.756, 14.728], [-10.737, 4.434, 14.728], [-12.281, 7.079, 14.732], [-6.147, 1.765, 14.736], [-7.669, 4.423, 14.74], [-9.211, 7.078, 14.751], [-3.078, 1.783, 14.712], [-4.617, 4.419, 14.716], [-6.158, 7.082, 14.728], [-15.335, 1.776, 14.73], [-1.531, 4.421, 14.73], [-3.064, 7.084, 14.702], [-13.816, 7.961, 16.004], [-13.815, 2.662, 16.002], [-15.351, 5.311, 16.005], [-10.752, 7.947, 16.002], [-10.744, 2.655, 15.959], [-12.272, 5.314, 15.988], [-7.683, 7.97, 16.012], [-7.668, 2.641, 15.996], [-9.187, 5.309, 16.01], [-4.603, 7.982, 15.935], [-4.608, 2.656, 15.989], [-6.14, 5.312, 16.0], [-16.861, 7.966, 15.973], [-1.526, 2.648, 15.981], [-3.088, 5.3, 15.951], [-10.741, 0.891, 17.207], [-12.27, 3.534, 17.207], [-13.811, 6.191, 17.248], [-7.688, 0.872, 17.261], [-9.209, 3.524, 17.203], [-10.747, 6.176, 17.255], [-4.59, 0.875, 17.213], [-6.129, 3.54, 17.241], [-7.67, 6.2, 17.281], [-1.542, 0.872, 17.182], [-3.061, 3.542, 17.228], [-4.594, 6.215, 17.173], [-13.821, 0.881, 17.246], [-15.355, 3.534, 17.285], [-1.562, 6.193, 17.192], [-14.714, 10.912, 19.829], [-11.68, 7.704, 19.81], [-10.506, 12.382, 19.876], [-18.804, 9.964, 19.8], [-17.278, 14.507, 19.774], [-22.82, 8.728, 19.792], [-21.578, 13.073, 19.78], [-17.045, 11.829, 21.586], [-14.221, 8.459, 21.704], [-12.96, 13.092, 21.637], [-21.117, 10.739, 21.79], [-18.371, 7.314, 21.84], [-9.859, 9.639, 21.584], [-24.009, 14.097, 21.591], [-15.436, 13.938, 23.922], [-12.586, 10.521, 23.922], [-9.737, 7.104, 23.922], [-19.6, 12.799, 23.922], [-16.751, 9.382, 23.922], [-23.765, 11.66, 23.922], [-20.915, 8.243, 23.922], [-14.924, 11.28, 25.535], [-12.075, 7.863, 25.535], [-10.76, 12.419, 25.535], [-19.089, 10.141, 25.535], [-17.774, 14.697, 25.535], [-23.253, 9.002, 25.535], [-21.938, 13.558, 25.535], [-17.262, 12.039, 27.934], [-14.413, 8.623, 27.934], [-13.098, 13.178, 27.934], [-21.427, 10.9, 27.934], [-18.577, 7.484, 27.934], [-10.248, 9.762, 27.934], [-24.276, 14.317, 27.934], [-15.436, 13.938, 29.546], [-12.586, 10.521, 29.546], [-9.737, 7.104, 29.546], [-19.6, 12.799, 29.546], [-16.751, 9.382, 29.546], [-23.765, 11.66, 29.546], [-20.915, 8.243, 29.546]]}, "structure_relaxed_by_DFT": {"cell_angstrom": [[-1.534, 7.973, 0.0], [-15.343, 0.0, 0.0], [0.0, 0.0, 35.047]], "elements": ["Al", "Al", "Al", "Al", "Al", "Al", "Al", "Al", "Al", "Al", "Al", "Al", "Al", "Al", "Al", "Ta", "Ta", "Ta", "Ta", "Ta", "Ta", "Ta", "Ta", "Ta", "Ta", "Ta", "Ta", "Ta", "Ta", "Ta", "C", "C", "C", "C", "C", "C", "C", "C", "C", "C", "C", "C", "C", "C", "C", "Ta", "Ta", "Ta", "Ta", "Ta", "Ta", "Ta", "Ta", "Ta", "Ta", "Ta", "Ta", "Ta", "Ta", "Ta", "Al", "Al", "Al", "Al", "Al", "Al", "Al", "Al", "Al", "Al", "Al", "Al", "Al", "Al", "Al", "Ta", "Ta", "Ta", "Ta", "Ta", "Ta", "Ta", "Ta", "Ta", "Ta", "Ta", "Ta", "Ta", "Ta", "Ta", "C", "C", "C", "C", "C", "C", "C", "C", "C", "C", "C", "C", "C", "C", "C", "Ta", "Ta", "Ta", "Ta", "Ta", "Ta", "Ta", "Ta", "Ta", "Ta", "Ta", "Ta", "Ta", "Ta", "Ta", "Bi", "Bi", "Bi", "Bi", "Bi", "Bi", "Bi", "Bi", "Bi", "Bi", "Bi", "Bi", "Bi", "Bi", "Bi", "Bi", "Bi", "Bi", "Bi", "Bi", "Bi", "Bi", "Bi", "Bi", "Bi", "Bi", "Bi", "Bi", "Bi", "Bi", "Bi", "Bi", "Bi", "Bi", "Bi", "Bi", "Bi", "Bi", "Bi", "Bi", "Bi", "Bi"], "positions_angstrom": [[-12.277, 1.773, 5.5], [-13.812, 4.431, 5.5], [-15.346, 7.088, 5.5], [-9.209, 1.773, 5.5], [-10.743, 4.431, 5.5], [-12.277, 7.088, 5.5], [-6.14, 1.773, 5.5], [-7.674, 4.431, 5.5], [-9.209, 7.088, 5.5], [-3.071, 1.773, 5.5], [-4.606, 4.431, 5.5], [-6.14, 7.088, 5.5], [-15.346, 1.773, 5.5], [-1.537, 4.431, 5.5], [-3.071, 7.088, 5.5], [-10.746, 0.889, 7.719], [-12.28, 3.547, 7.719], [-13.815, 6.204, 7.719], [-7.677, 0.889, 7.719], [-9.212, 3.547, 7.719], [-10.746, 6.204, 7.719], [-4.609, 0.889, 7.719], [-6.143, 3.547, 7.719], [-7.677, 6.204, 7.719], [-1.54, 0.889, 7.719], [-3.074, 3.547, 7.719], [-4.609, 6.204, 7.719], [-13.815, 0.889, 7.719], [-15.349, 3.547, 7.719], [-1.54, 6.204, 7.719], [-12.278, 0.002, 8.976], [-13.812, 2.659, 8.976], [-15.346, 5.317, 8.976], [-9.209, 0.002, 8.976], [-10.743, 2.659, 8.976], [-12.278, 5.317, 8.976], [-6.14, 0.002, 8.976], [-7.675, 2.659, 8.976], [-9.209, 5.317, 8.976], [-3.072, 0.002, 8.976], [-4.606, 2.659, 8.976], [-6.14, 5.317, 8.976], [-0.003, 0.002, 8.976], [-1.537, 2.659, 8.976], [-3.072, 5.317, 8.976], [-12.275, 1.772, 10.237], [-13.809, 4.429, 10.237], [-15.343, 7.087, 10.237], [-9.206, 1.772, 10.237], [-10.74, 4.429, 10.237], [-12.275, 7.087, 10.237], [-6.137, 1.772, 10.237], [-7.672, 4.429, 10.237], [-9.206, 7.087, 10.237], [-3.069, 1.772, 10.237], [-4.603, 4.429, 10.237], [-6.137, 7.087, 10.237], [-15.343, 1.772, 10.237], [-1.534, 4.429, 10.237], [-3.069, 7.087, 10.237], [-10.748, 0.882, 12.45], [-12.281, 3.546, 12.451], [-13.809, 6.188, 12.45], [-7.667, 0.869, 12.451], [-9.204, 3.536, 12.448], [-10.732, 6.209, 12.45], [-4.601, 0.881, 12.452], [-6.147, 3.533, 12.45], [-7.683, 6.198, 12.453], [-1.53, 0.891, 12.45], [-3.067, 3.548, 12.45], [-4.617, 6.199, 12.449], [-13.826, 0.882, 12.45], [-15.346, 3.539, 12.451], [-1.536, 6.183, 12.447], [-12.298, 1.759, 14.67], [-13.822, 4.416, 14.688], [-15.347, 7.073, 14.673], [-9.203, 1.749, 14.67], [-10.74, 4.433, 14.672], [-12.278, 7.075, 14.675], [-6.143, 1.752, 14.683], [-7.677, 4.42, 14.682], [-9.21, 7.075, 14.707], [-3.073, 1.772, 14.679], [-4.618, 4.415, 14.673], [-6.16, 7.075, 14.683], [-15.35, 1.777, 14.695], [-1.531, 4.405, 14.69], [-3.074, 7.079, 14.658], [-13.831, 7.958, 15.94], [-13.828, 2.653, 15.973], [-15.346, 5.302, 15.962], [-10.755, 7.948, 15.958], [-10.749, 2.645, 15.89], [-12.271, 5.318, 15.933], [-7.685, 7.964, 15.978], [-7.662, 2.639, 15.936], [-9.205, 5.311, 15.964], [-4.609, 7.97, 15.907], [-4.611, 2.65, 15.948], [-6.163, 5.302, 15.955], [-16.869, 7.97, 15.923], [-1.543, 2.655, 15.982], [-3.087, 5.292, 15.909], [-10.763, 0.892, 17.123], [-12.26, 3.542, 17.118], [-13.803, 6.192, 17.148], [-7.698, 0.882, 17.201], [-9.216, 3.513, 17.118], [-10.747, 6.19, 17.214], [-4.588, 0.873, 17.146], [-6.148, 3.528, 17.156], [-7.694, 6.194, 17.225], [-1.539, 0.862, 17.142], [-3.086, 3.56, 17.185], [-4.611, 6.198, 17.117], [-13.831, 0.875, 17.185], [-15.351, 3.544, 17.264], [-1.572, 6.196, 17.116], [-14.632, 11.03, 19.746], [-11.725, 7.916, 19.728], [-10.438, 12.412, 19.754], [-18.688, 10.013, 19.717], [-17.271, 14.436, 19.638], [-22.842, 8.822, 19.686], [-21.519, 13.545, 19.843], [-16.97, 11.872, 21.435], [-14.376, 8.499, 21.454], [-12.909, 13.346, 21.34], [-21.107, 10.956, 21.317], [-18.188, 7.356, 21.662], [-9.851, 9.629, 21.481], [-24.034, 14.194, 21.462], [-15.376, 14.0, 23.74], [-12.526, 10.583, 23.74], [-9.677, 7.167, 23.74], [-19.54, 12.861, 23.74], [-16.691, 9.444, 23.74], [-23.705, 11.722, 23.74], [-20.855, 8.306, 23.74], [-14.864, 11.343, 25.353], [-12.015, 7.926, 25.353], [-10.7, 12.482, 25.353], [-19.029, 10.204, 25.353], [-17.714, 14.76, 25.353], [-23.193, 9.065, 25.353], [-21.878, 13.621, 25.353], [-17.202, 12.102, 27.751], [-14.353, 8.685, 27.751], [-13.038, 13.241, 27.751], [-21.367, 10.963, 27.751], [-18.517, 7.546, 27.751], [-10.188, 9.824, 27.751], [-24.216, 14.38, 27.751], [-15.376, 14.0, 29.364], [-12.526, 10.583, 29.364], [-9.677, 7.167, 29.364], [-19.54, 12.861, 29.364], [-16.691, 9.444, 29.364], [-23.705, 11.722, 29.364], [-20.855, 8.306, 29.364]]}, "work_of_adhesion_is_capped": "The calculated work to part is larger than the metal's own work of cohesion, so the work of adhesion is the latter. The work to part is the interface's, and a margin of under about 0.1 J/m² doesn't settle which would break first.", "run_times": ["search of a film's placings with PET-MAD (162 atoms): 66 s on 16 vCPUs (Intel Xeon).", "r²SCAN+rVV10 relaxation of a slab, 5 runs (42 to 162 atoms): 52 to 695 s each on 16 vCPUs (AMD EPYC)."]}